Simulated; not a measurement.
{"formula": "Sr3Al3NbSi2O14", "space_group": "P321", "property": "electronic permittivity and Born charges", "method": {"name": "HSE06 perturbation theory, with the ions held, on the structure from r²SCAN", "program": "dft", "known_error": "In our tests of HSE06 on 19 crystals without moments, the electronic permittivity was typically 2% from the measured one, and at worst 35% too low."}, "notes": ["Those differ slightly, which adds to the error of any difference between the runs, and can by itself fail a check.", "The indices and the reflectance, at normal incidence, hold well below the gap and above the vibrations, and the polarisability is by Clausius and Mossotti's relation. A single permittivity is a mean over directions, and the single index and the reflectance follow from the mean electronic permittivity. The principal indices are listed lowest first, and the birefringence is their spread.", "Tensors have x along a and y in the plane of a and b, and a Born tensor is that of the atom at its site's listed position, with a row for each direction of the field. An element's sites are numbered in the structure's order.", "The structure's stability wasn't tested in HSE06.", "The remaining notes are on the crystal's structure and ground state.", "In a wide-gap oxide of Ti, V, Nb, Ta, Mo or W, the gap in r²SCAN is typically 0 to 15% below the measured edge of absorption, by our tests."], "caution": "Some of these results are doubtful; see the notes after them.", "values": {"electronic_permittivity": 3.01, "refractive_index": 1.73, "principal_refractive_indices": [1.723, 1.723, 1.757], "birefringence": 0.033, "reflectance_below_the_gap": 0.072, "electronic_polarisability_Å3_per_formula_unit": 28.1, "electronic_permittivity_tensor": [[2.97, 0, 0], [0, 2.97, 0], [0, 0, 3.09]], "born_charges_e": [{"site": "Sr", "mean": 2.51, "tensor": [[2.82, 0, 0], [0, 2.43, -0.08], [0, -0.06, 2.26]]}, {"site": "Al", "mean": 2.9, "tensor": [[3.13, 0, 0], [0, 2.35, 0.36], [0, -0.3, 3.22]]}, {"site": "Nb", "mean": 5.78, "tensor": [[5.34, 0, 0], [0, 5.34, 0], [0, 0, 6.66]]}, {"site": "Si", "mean": 3.1, "tensor": [[3.1, 0.01, 0], [-0.01, 3.1, 0], [0, 0, 3.1]]}, {"site": "O1", "mean": -1.86, "tensor": [[-1.7, 0.02, 0], [-0.02, -1.7, 0], [0, 0, -2.18]]}, {"site": "O2", "mean": -2.17, "tensor": [[-1.49, 0.06, 0.25], [0.01, -2.55, 0.85], [0.3, 0.91, -2.48]]}, {"site": "O3", "mean": -1.91, "tensor": [[-2.51, 0.25, -0.08], [0.28, -1.54, -0.08], [-0.14, -0.07, -1.68]]}]}, "structure": {"cell": {"a": 8.229, "c": 5.009}, "sites": [["Sr", "3e", 0.426, 0, 0], ["Al", "3f", 0.7421, 0, 0.5], ["Nb", "1a", 0, 0, 0], ["Si", "2d", "1/3", "2/3", 0.4708], ["O", "2d", "1/3", "2/3", 0.7897], ["O", "6g", 0.1026, 0.2231, 0.7632], ["O", "6g", 0.1649, 0.6938, 0.3412]], "relaxed_in": "r²SCAN", "starting_structure": "a calculated one from the Materials Cloud three-dimensional crystals database, as copied in the data set Massive Atomic Diversity"}, "ground_state": {"method": "r²SCAN", "program": "dft", "energy_above_hull_meV_per_atom": 0, "magnetic_order": "none"}, "notes_on_the_results": {"notes": ["The field's k-mesh was a little too coarse. So HSE06's response is corrected by two thirds of the change that r²SCAN shows from that mesh to a converged one, since HSE06's electronic permittivity changed by about that share in our tests. Uncorrected, the mean electronic permittivity is 3.00."]}, "run_times": {"this_property": ["HSE06 single point (23 atoms, 9 k-points): 11 s on 16 vCPUs (AMD EPYC).", "HSE06 DFPT permittivity and Born charges with their ground state (23 atoms, 9 k-points): 5.5 min on 16 vCPUs (AMD EPYC).", "r²SCAN DFPT permittivity and Born charges with their ground state (23 atoms, 9 k-points): 57 s on 4 vCPUs (AMD EPYC).", "r²SCAN DFPT permittivity and Born charges with their ground state (23 atoms, 36 k-points, 36-point k-mesh for the density and further k-points of its own for the field's response): 17 s on 16 vCPUs (AMD EPYC).", "Together these used 99 vCPU-minutes."]}}